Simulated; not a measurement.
{"formula": "ScNiZn", "space_group": "Pnma", "property": "optical response and colour of a metal", "method": {"name": "r²SCAN", "program": "dft", "known_error": "In our tests on 21 metals, its reflectance near 633 nm missed the measured one by 4 percentage points in the median, but by 19 to 28 in copper, TiN and AuAl₂, and in an earlier test by 38 in VN."}, "notes": ["The spectrum is that of independent particles, without local fields or spin–orbit coupling. The free electrons' damping isn't calculated, but taken as 0.1 eV. The transitions between bands are smeared by 0.1 eV, and their lifetimes, which would smooth peaks and dips, are left out.", "A reflectance is a flat surface's at normal incidence, and the colour is that of its mirror reflection in daylight. They and ε are means over polarisations. The film is free-standing and has that mean ε, and the sunlight is AM1.5G. The sphere is far smaller than the wavelength, and a value for a range is a mean over photon energy.", "The lowest plasmon is taken as the first energy at which ε₁ rises through zero with an ε₂ under 2, or under 5 if that zero is sharp. The strongest peak of energy loss can lie far higher. Over 8 eV ε₁ often grazes zero, so the plasmon can be many eV wide, and another zero could have counted. Its energy hasn't been tested against measurement."], "structure": {"cell": {"a": 6.297, "b": 3.809, "c": 7.643}, "sites": [["Sc", "4c", 0.0418, 0.25, 0.1805], ["Ni", "4c", 0.251, 0.25, 0.8682], ["Zn", "4c", 0.1384, 0.25, 0.5572]], "relaxed_in": "r²SCAN", "starting_structure": "a calculated one from the Open Quantum Materials Database"}, "values": {"unscreened_plasma_energy_of_free_electrons_eV": 3.97, "least_unscreened_plasma_energy_over_polarisations_eV": 2.75, "polarisation_of_plasmon_and_onset": "along b", "lowest_plasmon_eV": 13.18, "interband_onset_eV": null, "reflectance_percent": {"450 nm": 61, "550 nm": 58, "633 nm": 58, "650 nm": 59}, "permittivity_at_633_nm": {"ε1": -3.6, "ε2": 21}, "interband_ε2": {"0.5 eV": 78, "0.75 eV": 64, "1 eV": 43, "1.25 eV": 31, "1.5 eV": 23, "2 eV": 21, "3 eV": 12, "5 eV": 5.9}, "plasmonic_quality_−ε1/ε2_at_633_nm": 0.17, "colour_CIELAB": {"L*": 81, "a*": 0, "b*": -2, "C*": 2}, "sunlight_absorbed_by_an_opaque_piece_percent": 36, "daylight_through_a_10_nm_film_percent": 21, "width_of_hyperbolic_range_eV": 0.0, "absorption_of_a_small_sphere_in_water_um2_per_um3": {"400 to 700 nm": 15, "700 to 1350 nm": 4.8}, "mean_interband_ε2_from_800_to_2500_nm": 46}, "ground_state": {"method": "r²SCAN", "program": "dft", "energy_above_hull_meV_per_atom": 20, "magnetic_order": "none"}, "notes_on_the_results": {"notes": ["The free electrons' plasma energy is 3.97 eV (3.9 along a, 5.0 along b and 2.7 along c). The plasmon is given for light polarised along b, where the crystal conducts best. With the transitions between bands, the lowest plasmon lies at 13.18 eV, where that polarisation's ε₁ rises through zero and ε₂, with the free electrons' part, is 0.72.", "For light polarised along b, the ε₂ of the transitions between bands is already over 1 at 0.3 eV, the lowest energy that is looked at, so no onset is given. A clear window, in which it stays under 1 just above the plasmon, is looked for only where the plasmon lies under 5 eV.", "At 633 nm, depending on the polarisation, it reflects 56% along a, 61% along b and 58% along c, a contrast of 5 points.", "The absorption of a small sphere of it in water has no strong, clear peak between 0.5 and 5 eV, but rises to 84 μm² per μm³ by 5 eV. The sphere's plasmon needs ε₁ near −3.5 and a small ε₂.", "From 1.37 eV to 1.94 eV, ε₁ is negative for one polarisation and positive for another, and that is the widest of several such stretches. But to count as hyperbolic it has to be larger in size than ε₂ in both, and no such range is 0.05 eV wide. Within that stretch it comes nearest at 1.60 eV, where ε is −12 + 19i along a, −2.8 + 25i along b and 4.0 + 26i along c.", "The remaining notes are on the crystal's structure and ground state.", "The crystal lies 20 meV per atom above another structure of this formula, one built by analogy with a form of ScPdZn, in space group Cmcm."]}, "run_times": {"this_property": ["r²SCAN single point with independent-particle optics (12 atoms, 320 k-points, 160-point k-mesh for the optics, 180 bands, k·p interpolation between the k-points): 68 s on 4 vCPUs (AMD EPYC)."]}}